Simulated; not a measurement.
{"formula": "Tl2PbNpF8", "space_group": "I-4m2", "property": "relaxed structure and formation energy", "method": {"name": "r²SCAN", "program": "dft", "known_error": "On compounds of Pa to Cm in our tests, with or without rVV10, it missed over 50 measured formation enthalpies by 0.07 to 0.08 eV per atom and 147 volumes by 2.2% on average."}, "notes": ["A learned potential took the relaxation's first steps, and DFT finished it. No distortion of lower symmetry was looked for, except any that an order of spins or orbitals brings, so the crystal may be unstable against one.", "The values with spin–orbit coupling rest on a further run, with no atom moved and the spins started along c. All the others leave it out. With Pa to Cm we haven't tested the coupling's effect on the formation energy against measurement, and it can differ much between functionals and between programs.", "The hull is built from a list of measured and predicted phases of these elements, in the same method. Most of those were relaxed by a learned potential and then loosely by DFT, which in a few left the potential's cell as it was.", "In our tests the cohesive energies of Th to Cm missed by up to 1 eV per atom.", "Without spin–orbit coupling, which lowers free atoms of Tl, Pb, Bi and Po, the cohesive energy is too high.", "A label such as Tl1 counts that element's sites, in the structure's order.", "The formation energy is relative to hcp Tl, fcc Pb, α-Np and F₂ molecules.", "Our list of phases has no other structure of this formula, so none was compared.", "A partly filled 5f shell has several states in r²SCAN, and a calculation can end in one that is up to 0.1 eV per atom above the lowest, with another gap and another ranking of the magnetic orders.", "The moments on neptunium are the spins alone, without the orbital moment, which opposes the spin and is usually as large or larger. The real moments on neptunium, and their order, may be quite different, or they may vanish.", "Neptunium has no stable isotope, so this crystal is radioactive.", "With spin–orbit coupling a gap in r²SCAN is usually too narrow, so it needn't be nearer the real one than the gap without.", "r²SCAN can choose the wrong magnetic order, or give one to a crystal that really has none."], "caution": "Some of these results are doubtful; see the notes after them.", "structure": {"cell": {"a": 6.164, "c": 11.377}, "sites": [["Tl", "2a", 0, 0, 0], ["Tl", "2c", 0, 0.5, 0.25], ["Pb", "2b", 0, 0, 0.5], ["Np", "2d", 0, 0.5, 0.75], ["F", "16j", 0.2032, 0.2748, 0.6337]], "relaxed_in": "r²SCAN", "before_relaxation": {"source": "a calculated one from the Alexandria database", "space_group": "I-4m2", "cell": {"a": 6.23, "c": 11.54}, "sites": [["Tl", "2a", 0, 0, 0], ["Tl", "2c", 0, 0.5, 0.25], ["Pb", "2b", 0, 0, 0.5], ["Np", "2d", 0, 0.5, 0.75], ["F", "16j", 0.2024, 0.2758, 0.6343]]}}, "values": {"formation_energy_eV_per_atom": -2.951, "energy_above_hull_meV_per_atom": 20, "cohesive_energy_eV_per_atom": 4.48, "band_gap_eV": 1.58, "gap_is_direct": true, "least_direct_gap_eV": 1.58, "density_g_per_cm3": 7.72, "volume_Å3_per_atom": 18.01, "magnetic_order": "ferromagnetic", "kind_of_order_is_decided_in_this_method": false, "net_moment_μB_per_formula_unit": 3.0, "formation_energy_with_spin_orbit_eV_per_atom": -2.885, "band_gap_with_spin_orbit_eV": 1.39, "dimensions_of_bonding": 3, "is_polar": false, "nearest_neighbours_Å": {"Np–F": 2.29, "Pb–F": 2.6, "Tl–F": 2.75}, "neighbours": {"Tl1": "8 F at 2.75 Å [distorted TlF₈ cube]", "Tl2": "8 F at 2.82 Å [distorted TlF₈ cube]", "Pb": "8 F at 2.60 Å [distorted PbF₈ cube]", "Np": "8 F at 2.29 Å [NpF₈ cube]", "F": "1 Np at 2.29 Å, 1 Pb at 2.60 Å and 2 Tl at 2.75 and 2.82 Å"}, "lowest_mixture_of_other_formulas": [{"formula": "Tl2NpF6", "space_group": "Cmcm", "share_of_atoms": 0.75, "formation_energy_eV_per_atom": -3.109, "structure_is_from": "the Materials Project"}, {"formula": "PbF2", "space_group": "Fm-3m", "share_of_atoms": 0.25, "formation_energy_eV_per_atom": -2.557, "structure_is_from": "the Materials Project"}], "energy_above_that_mixture_meV_per_atom": 20}, "notes_on_the_results": {"notes": ["The lowest orders that were compared lie within 1 meV per magnetic atom of each other, so in this method the crystal would order only below about 10 K, if at all, unless other pairs of spins couple more strongly.", "Through its 8 F, each Tl shares edges with 4 Tl, 4 Pb and 4 Np. Through its 8 F, Pb shares edges with 8 Tl and 4 Np. Through its 8 F, Np shares edges with 8 Tl and 4 Pb.", "The magnetic order is undecided, since the lowest states are too close to rank with confidence.", "The gap depends on the order: in r²SCAN and on the same k-points, another state, with opposed spins and no net moment, has a gap that is 0.11 eV wider.", "The band gap is direct, at Γ. Both edges of the gap belong to the majority spin. r²SCAN puts the filled 5f levels of neptunium too high and the empty ones too low, so the real gap may be much wider than r²SCAN's, as it was by 1.5 to 2 eV in our tests of three dioxides."]}, "run_times": {"relaxation_and_ground_state": ["The learned potential PET-OMat, first guess at the structure, which DFT may not use (12 atoms): 8 s on 4 vCPUs (Intel Xeon).", "r²SCAN single point, 6 runs: from 20 s (12 atoms, 32 k-points, light settings) to 46 s (24 atoms, 16 k-points, spin-polarised, light settings) on 4 vCPUs (Intel Xeon), summing to 3.0 min.", "r²SCAN single point (24 atoms, 32 k-points, spin-polarised, light settings): 13 s on 16 vCPUs (AMD EPYC).", "r²SCAN relaxation, 3 runs (spin-polarised): from 30 s (12 atoms, 200 k-points, 2 steps) to 80 s (24 atoms, 100 k-points, 2 steps) on 16 vCPUs (Intel Xeon), summing to 2.9 min.", "r²SCAN single point with band energies (12 atoms, 200 k-points, bands at 50 k-points, spin-polarised): 34 s on 16 vCPUs (Intel Xeon).", "r²SCAN single point with band energies, 2 runs (12 atoms, spin-polarised): 50 s (32 k-points, bands at 10 k-points) and 81 s (200 k-points, bands at 3 k-points) on 4 vCPUs (Intel Xeon).", "r²SCAN+SOC single point with band energies, 2 runs (12 atoms, 32 k-points): 29 s (bands at 10 k-points) and 79 s (with a search for the band edges over many further k-points) on 16 vCPUs (Intel Xeon).", "Together these used 1.8 vCPU-hours."]}}